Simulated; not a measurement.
{"formula": "TaWPd6", "space_group": "Pmm2", "property": "plasma frequency and Fermi velocity", "method": {"name": "r²SCAN", "program": "The DFT code and BoltzTraP2 26.3.1", "known_error": "In our tests on 28 metals, its plasma frequencies missed the measured ones by 13% in the median and were mostly too high, most of all in the magnets Fe and FeSn, at 1.7 and 2.6 times the measured."}, "notes": ["BoltzTraP2 interpolated the bands from 288 irreducible k-points. The sums over the Fermi surface are at 300 K, without spin–orbit coupling. The plasma frequency is Drude's, unscreened. All electrons are taken to have one mean free path λ, which isn't calculated. Correlations that make electrons heavier are left out."], "values": {"plasma_frequency_eV": 3.64, "rms_fermi_velocity_1e5_m_per_s": 3.77, "resistivity_times_mean_free_path_1e-16_ohm_m2": 15.6, "lowest_plasma_frequency_eV": 2.67, "highest_plasma_frequency_eV": 4.85, "resistivity_times_mean_free_path_along_best_axis_1e-16_ohm_m2": 8.82, "resistivity_times_mean_free_path_along_worst_axis_1e-16_ohm_m2": 31.9}, "structure": {"cell": {"a": 4.56, "b": 5.446, "c": 4.833}, "sites": [["Ta", "1a", 0, 0, 0], ["W", "1d", 0.5, 0.5, 0.3148], ["Pd", "1b", 0, 0.5, 0.0087], ["Pd", "1c", 0.5, 0, 0.3145], ["Pd", "2g", 0, 0.2524, 0.495], ["Pd", "2h", 0.5, 0.2525, 0.8203]], "relaxed_in": "r²SCAN", "starting_structure": "a calculated one from the Open Quantum Materials Database"}, "ground_state": {"method": "r²SCAN", "program": "dft", "energy_above_hull_meV_per_atom": 75, "magnetic_order": "none"}, "notes_on_the_results": {"notes": ["The plasma frequency is 4.85 eV along b, 3.02 along a and 2.67 along c, with a root mean square of 3.64. On their own k-mesh, these sums have 0.53 states per eV and atom at the Fermi level.", "The resistivity times λ is 8.82 × 10⁻¹⁶ Ω m² along b, 21.0 along a and 31.9 along c, with a harmonic mean of 15.6."]}, "run_times": {"this_property": ["r²SCAN single point with band energies (8 atoms, 360 k-points, bands at 112 k-points): 26 s on 4 vCPUs (AMD EPYC).", "r²SCAN single point with band energies, 2 runs (8 atoms, 360 k-points): 15 s (bands at 288 k-points) and 19 s (bands at 320 k-points) on 16 vCPUs (AMD EPYC).", "BoltzTraP2, band interpolation and Boltzmann transport, 2 runs (8 atoms, 5 bands): 5 s (112 irreducible k-points) and 6 s (288 irreducible k-points) on 4 vCPUs (AMD EPYC).", "Together these used 12 vCPU-minutes."]}}